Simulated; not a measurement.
{"formula": "Ca2Ir2In3Ge", "space_group": "Cm", "property": "relaxed structure and formation energy", "method": {"name": "r²SCAN", "program": "dft", "known_error": "On alloys and other crystals with few anions or none in our tests, it missed measured formation enthalpies by 0.05 eV per atom and volumes by 1.5% on average. Its competing phases and elements may have used any of our builds. Put on one zero, their energies agreed within 0.13 meV per atom in nine of ten, but about one magnetic run in fifty ended in another state."}, "notes": ["A learned potential took the relaxation's first steps, and DFT finished it. No distortion of lower symmetry was looked for, except any that an order of spins or orbitals brings, so the crystal may be unstable against one.", "The values with spin–orbit coupling rest on a further run, with no atom moved. All the others leave it out.", "The hull is built from a list of measured and predicted phases of these elements, in the same method. Most of those were relaxed by a learned potential and then loosely by DFT, which in a few left the potential's cell as it was.", "In our tests the cohesive energies of 22 transition metals missed by 0.4 eV per atom on average, and a compound carries its elements' errors in proportion.", "The states at the Fermi level are averaged over about 0.1 eV.", "A label such as Ca1 counts that element's sites, in the structure's order.", "The formation energy is relative to fcc Ca, fcc Ir, tetragonal In and diamond Ge.", "Our list of phases has no other structure of this formula, so none was compared."], "structure": {"cell": {"a": 10.553, "b": 4.299, "c": 7.552, "beta": 91.45}, "sites": [["Ca", "2a", 0, 0, 0], ["Ca", "2a", 0.1383, 0, 0.5268], ["Ir", "2a", 0.2742, 0, 0.9759], ["Ir", "2a", 0.8482, 0, 0.5161], ["In", "2a", 0.4145, 0, 0.2973], ["In", "2a", 0.435, 0, 0.6989], ["In", "2a", 0.7107, 0, 0.2008], ["Ge", "2a", 0.7283, 0, 0.8071]], "relaxed_in": "r²SCAN", "before_relaxation": {"source": "a calculated one from the Open Quantum Materials Database", "space_group": "Cm", "cell": {"a": 10.591, "b": 4.317, "c": 7.649, "beta": 91.32}, "sites": [["Ca", "2a", 0, 0, 0], ["Ca", "2a", 0.138, 0, 0.5271], ["Ir", "2a", 0.2753, 0, 0.9765], ["Ir", "2a", 0.8473, 0, 0.5177], ["In", "2a", 0.416, 0, 0.2981], ["In", "2a", 0.4368, 0, 0.7003], ["In", "2a", 0.7102, 0, 0.2016], ["Ge", "2a", 0.7276, 0, 0.807]]}}, "values": {"formation_energy_eV_per_atom": -0.572, "energy_above_hull_meV_per_atom": 49, "cohesive_energy_eV_per_atom": 4.26, "band_gap_eV": 0.0, "states_at_fermi_level_per_eV_per_atom": 0.46, "unenhanced_sommerfeld_coefficient_mJ_per_K2_per_mol_of_atoms": 1.08, "density_g_per_cm3": 8.55, "volume_Å3_per_atom": 21.41, "magnetic_order": "none", "formation_energy_with_spin_orbit_eV_per_atom": -0.566, "band_gap_with_spin_orbit_eV": 0.0, "states_at_fermi_level_with_spin_orbit_per_eV_per_atom": 0.46, "dimensions_of_bonding": 3, "is_polar": true, "nearest_neighbours_Å": {"Ir–Ge": 2.54, "Ir–In": 2.7, "Ca–Ir": 2.9}, "neighbours": {"Ca1": "3 Ir (1 at 2.90 and 2 at 3.21 Å), 3 Ge (1 at 3.18 and 2 at 3.57 Å) and 7 In at 3.19 to 3.44 Å", "Ca2": "3 Ir (1 at 3.06 and 2 at 3.09 Å), 2 Ge at 3.15 Å and 8 In at 3.32 to 3.60 Å", "Ir1": "2 Ge at 2.54 Å, 4 In (1 at 2.73, 1 at 2.81 and 2 at 2.83 Å) and 3 Ca (1 at 2.90 and 2 at 3.21 Å)", "Ir2": "1 Ge at 2.56 Å, 5 In (2 at 2.70, 1 at 2.76 and 2 at 2.81 Å) and 3 Ca (1 at 3.06 and 2 at 3.09 Å)", "In1": "3 Ir at 2.81 Å, 4 In (1 at 3.03, 2 at 3.11 and 1 at 3.23 Å) and 5 Ca (2 at 3.25, 1 at 3.43 and 2 at 3.60 Å)", "In2": "3 Ir (2 at 2.70 and 1 at 2.73 Å), 1 In at 3.03 Å, 3 Ge at 3.18 Å and 5 Ca (2 at 3.19, 2 at 3.32 and 1 at 3.36 Å)", "In3": "3 Ir (1 at 2.76 and 2 at 2.83 Å), 1 Ge at 2.98 Å, 3 In (2 at 3.11 and 1 at 3.23 Å) and 5 Ca (2 at 3.37, 2 at 3.42 and 1 at 3.44 Å)", "Ge": "3 Ir (2 at 2.54 and 1 at 2.56 Å), 4 In (1 at 2.98 and 3 at 3.18 Å) and 5 Ca (2 at 3.15, 1 at 3.18 and 2 at 3.57 Å)"}, "shortest_distances_of_other_pairs_Å": {"Ca–Ca": 3.89}, "lowest_mixture_of_other_formulas": [{"formula": "CaIrIn2", "space_group": "Pnma", "share_of_atoms": 0.5, "formation_energy_eV_per_atom": -0.56, "structure_is_from": "the Materials Project"}, {"formula": "CaIr2Ge2", "space_group": "I4/mmm", "share_of_atoms": 0.312, "formation_energy_eV_per_atom": -0.736, "structure_is_from": "the Materials Project"}, {"formula": "CaIn2", "space_group": "P6_3/mmc", "share_of_atoms": 0.188, "formation_energy_eV_per_atom": -0.594, "structure_is_from": "the Materials Project"}], "energy_above_that_mixture_meV_per_atom": 49}, "notes_on_the_results": {"notes": ["No lower state came from starting with parallel or opposed spins."]}, "run_times": {"relaxation_and_ground_state": ["The learned potential PET-MAD, first guess at the structure, which DFT may not use (8 atoms): 11 s on 4 vCPUs (Intel Xeon).", "r²SCAN single point, 4 runs (8 atoms): from 15 s (225 k-points, light settings) to 20 s (60 k-points, spin-polarised) on 4 vCPUs (AMD EPYC), summing to 68 s.", "r²SCAN single point, 8 runs: from 11 s (8 atoms, 225 k-points, spin-polarised, light settings) to 29 s (16 atoms, 120 k-points, spin-polarised, light settings) on 16 vCPUs (AMD EPYC), summing to 2.3 min.", "r²SCAN relaxation (8 atoms, 240 k-points, 6 steps): 18 s on 16 vCPUs (AMD EPYC).", "r²SCAN single point with band energies (8 atoms, 288 k-points, bands at 377 k-points): 14 s on 16 vCPUs (AMD EPYC).", "r²SCAN single point with density of states (8 atoms, 108 k-points, 864-point k-mesh for the density of states): 19 s on 16 vCPUs (AMD EPYC).", "r²SCAN+SOC single point with density of states (8 atoms, 108 k-points, 864-point k-mesh for the density of states): 53 s on 16 vCPUs (AMD EPYC).", "Together these used 70 vCPU-minutes."]}}